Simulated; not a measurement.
{"formula": "Cu2HgSnTeS3", "space_group": "Cm", "property": "band gap", "method": {"name": "HSE06, without phonons or spin–orbit coupling, but for the values that name the coupling", "program": "dft", "known_error": "In our tests on 80 compounds of Cu or Ag, HSE06 missed the measured gap by 0.35 eV on average, and was usually too narrow."}, "notes": ["The change that spin–orbit coupling makes to the gap is from HSE06 made self-consistent with it.", "The remaining notes are on the crystal's structure and ground state.", "r²SCAN puts Cu's and Ag's filled d levels too high, so such a compound's gap is typically 0.6 to 1.1 eV too narrow, and can close."], "caution": "Some of these results are doubtful; see the notes after them.", "structure": {"cell": {"a": 8.133, "b": 8.127, "c": 6.918, "beta": 125.11}, "sites": [["Cu", "4b", 0, 0.2234, 0], ["Hg", "2a", 0.4889, 0, 0.4655], ["Sn", "2a", 0.9668, 0, 0.4674], ["Te", "2a", 0.3774, 0, 0.7744], ["S", "2a", 0.8794, 0, 0.7538], ["S", "4b", 0.3453, 0.2612, 0.1969]], "relaxed_in": "r²SCAN", "starting_structure": "a calculated one from the Open Quantum Materials Database"}, "values": {"band_gap_eV": 0.52, "gap_type": "direct", "valence_top_at": "Γ", "conduction_bottom_at": "Γ", "least_direct_gap_eV": 0.52, "band_gap_with_spin_orbit_eV": 0.49, "least_direct_gap_with_spin_orbit_eV": 0.49}, "ground_state": {"method": "r²SCAN", "program": "dft", "energy_above_hull_meV_per_atom": 70, "band_gap_eV": 0.0, "band_gap_with_spin_orbit_eV": 0.0, "magnetic_order": "none"}, "notes_on_the_results": {"notes": ["The structure was relaxed as a metal's, since r²SCAN leaves it no gap.", "In so narrow a gap the coupling may have inverted the bands, which this calculation doesn't check."]}, "run_times": {"this_property": ["HSE06 single point with band energies, 4 runs (8 atoms): from 27 s (60 k-points, bands at 4 k-points) to 39 s (60 k-points, bands at 5 k-points) on 16 vCPUs (AMD EPYC), summing to 2.2 min.", "HSE06 single point, 2 runs (8 atoms): 38 s (60 k-points) and 60 s (75 k-points) on 16 vCPUs (AMD EPYC).", "HSE06+SOC single point with band energies, 2 runs (8 atoms, 60 k-points): 4.2 min (bands at 1 k-point) and 4.7 min (bands at 5 k-points) on 16 vCPUs (AMD EPYC).", "Together these used 3.4 vCPU-hours."]}}